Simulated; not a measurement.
{"formula": "BaMnO3", "space_group": "P6_3/mmc", "property": "relaxed structure and ground state", "method": {"name": "PBEsol", "program": "VASP 6.6.1", "in_general": "The crystal is relaxed with density functional theory in VASP, a plane-wave PAW code, using PBEsol, a GGA functional, with spin. DFT starts from a learned potential's guess (PET-MAD or PET-OMat) where that lies near the starting structure, and from the starting structure too where the guess goes far. A few collinear magnetic orders are tried wherever a moment survives, and the relaxation keeps the starting symmetry unless such an order lowers it. All this is at 0 K, for perfectly ordered crystals, without zero-point energy, spin–orbit coupling, a Hubbard U or long-range dispersion forces. VASP gives the energies, forces and stresses, and our own optimiser moves the atoms and the cell, with the stress corrected for the finite cutoff."}, "structure": {"cell": {"a": 5.647, "c": 4.74}, "sites": [["Ba", "2c", "1/3", "2/3", 0.25], ["Mn", "2a", 0, 0, 0], ["O", "6h", 0.8497, 0.6994, 0.25]], "relaxed_in": "PBEsol", "starting_structure": "a calculated one from the Materials Project", "before_relaxation": {"space_group": "P6_3mc", "cell": {"a": 5.721, "c": 4.882}, "sites": [["Ba", "2b", "1/3", "2/3", 0], ["Mn", "2a", 0, 0, 0.2344], ["O", "6c", 0.1477, 0.8523, 0.4842]]}}, "values": {"volume_Å3_per_atom": 13.09, "density_g_per_cm3": 6.1, "formation_energy_eV_per_atom": -2.394, "band_gap_eV": 1.68, "least_direct_gap_eV": 1.86, "magnetic_order": "antiferromagnetic", "net_spin_moment_μB_per_formula_unit": 0.0, "largest_atomic_spin_moment_μB": 2.1}, "measured": ["Measured at an unlisted temperature: a = 5.699 Å and c = 4.815 Å (Cussen and Battle, Chemistry of Materials 12, 831, 2000; COD 4002228). The relaxed volume is 3.4% smaller. In the measured cell, the relaxed fractional coordinates put every atom within 0.01 Å of its measured place."], "notes_on_the_results": {"notes": ["Relaxed BaMnO₃: space group P6_3/mmc, 10 atoms in the primitive cell, 13.09 Å³ per atom, 6.10 g/cm³", "The crystal began in space group P6_3mc with 10 atoms in the primitive cell, and ended within 0.03 Å of this higher symmetry.", "Neighbours: Ba has 12 O (6 at 2.83 and 6 at 2.97 Å) [BaO₁₂ anticuboctahedron]. Mn has 6 O at 1.89 Å and 2 Mn at 2.37 Å [MnO₆ octahedron, angles 85 to 95°]. O has 2 Mn at 1.89 Å (78° apart) and 4 Ba (2 at 2.83 and 2 at 2.97 Å). The shortest Ba–Mn distance is 3.47 Å.", "DFT ends in this structure both from the starting structure and from a learned potential's guess.", "Formation energy: −2.394 eV per atom, from bcc Ba (space group Im-3m), α-Mn (space group I-43m, taken as ferrimagnetic, unlike the real metal) and O₂ molecules.", "Magnetism: antiferromagnetic, with no net moment. Spins are opposed in all of the Mn–Mn pairs at 2.37 Å. The spins form alternating (102) layers, 2.1 Å apart. The moments within atomic spheres, whose radii are about 0.4 of each atom's shortest bond and so grow with it, are Mn ±2.10 μB.", "This is the lowest state found from 18 collinear starts. On one structure close to the final one, rougher runs with fewer k-points give the states these energies in meV per Mn, by the share of Mn–Mn pairs that are opposed: this order (all at 2.37 Å and 2/3 at 5.65 Å), −294; all at 2.37 Å and none at 5.65 Å, −291; half at 2.37 Å and 2/3 at 5.65 Å, −160; half at 2.37 Å and none at 5.65 Å, −155; parallel, 0. With each relaxed and with the full k-points, this state lies 294 meV per Mn below parallel spins. The list leaves out further states, from −4.5 up. In the list, the state at 0 is a metal.", "Band gap (PBEsol): 1.68 eV, indirect. The least direct gap is 1.86 eV. That is in the zone of the magnetic cell, which is twice as large as the crystal's primitive cell and folds its bands."]}, "run_times": {"this_calculation": ["The learned potential PET-OMat, first guess at the structure, which DFT may not use (10 atoms): 10 s on 4 vCPUs (Intel Xeon).", "VASP, PBEsol single point, 26 runs (10 atoms): from 17 s (150 k-points, light settings) to 2.5 min (150 k-points, spin-polarised, light settings) on 16 vCPUs, summing to 24 min.", "VASP, PBEsol single point, 22 runs (20 atoms, spin-polarised, light settings): from 66 s (75 k-points) to 3.4 min (108 k-points) on 32 vCPUs, summing to 48 min.", "The learned potential PET-OMat, finite-difference Hessian to precondition DFT's relaxation, 20 runs: from 8 s (10 atoms) to 11 s (20 atoms) on 4 vCPUs (Intel Xeon), summing to 3.1 min.", "VASP, PBEsol relaxation, 4 runs (10 atoms, spin-polarised): from 2.0 min (80 k-points, 4 steps) to 5.1 min (80 k-points, 11 steps) on 16 vCPUs (Intel Xeon), summing to 12 min.", "VASP, PBEsol relaxation, 16 runs (20 atoms, spin-polarised): from 2.9 min (16 k-points, 3 steps) to 9.7 min (24 k-points, 8 steps) on 32 vCPUs, summing to 1.9 h.", "VASP, PBEsol single point with band energies (20 atoms, 80 k-points, bands at 101 k-points, spin-polarised): 12 min on 32 vCPUs (AMD EPYC).", "Together these used 103 vCPU-hours."]}}